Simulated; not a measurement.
{"step": "Al(N(CH3)2)2(acac)* → Al(N(CH3)2)2* + acac*", "abbreviations": {"acac": "acetylacetonate, C5H7O2"}, "face": "RuAl(110)", "about": "Part of a network of reactions for the thermal atomic layer deposition of RuAl on itself. The slab was cut from the crystal at rev-vdW-DF2's lattice (a = 2.993 Å), and is 6.3 Å thick, with its lowest 50% of atoms held and Al and Ru outermost. In rev-vdW-DF2 its surface energy is 42% above that of the lowest face that was tried, (100), at chemical potentials midway between those of the film's equilibria with its two neighbouring solids. In rev-vdW-DF2's tests of this slab with Cl, CO and an adatom, a finer k-mesh than the energies' moved an energy of adsorption by up to 0.007 eV (0.4%), a wider cell (where the site was the same) by 0.01 eV (0.6%), and more held layers by 0.05 eV (2.7%), where the percentages are of those energies' mean size. The clean slab has no moment in rev-vdW-DF2, but r²SCAN+rVV10 has a magnetic state that is 1 meV an atom lower, which isn't used.", "method": "Plane-wave PAW DFT in our DFT code. rev-vdW-DF2 made the structures and vibrations, from starts that learned potentials proposed, and r²SCAN+rVV10, optB88-vdW and RPBE are single points on those structures. optB88-vdW is close kin to rev-vdW-DF2, so their agreement shows little, and RPBE has no dispersion, so it binds large fragments too weakly. A star marks what is adsorbed. Each fragment is alone in its cell on a clean face, where a film that grows is crowded and rough. Energies are electronic, with no zero-point energy unless they say so. The slab is Al56Ru56, with its lowest 56 atoms held, in a cell of 1.77 nm² by 25 Å, with a dipole correction. Its k-mesh is 2×2 shifted for structures and 3×3 shifted for energies, which are extrapolated from a Gaussian smearing of 0.2 eV. Each energy had a search for lower electronic states. rev-vdW-DF2's also tested for a magnet, and the other methods have spin only where it found one. Wavenumbers are with the slab held still, so by the reduced mass the stretch of a bond to one of its atoms is too low, by up to about half where that atom is much the lighter. Reactants and products are each at their lowest found, and apart, from runs that aren't among those timed here. Free molecules and solids were relaxed in rev-vdW-DF2 too, in cells and meshes of their own, and each method has one cutoff for them and the slab. Atoms count as bonded within 1.22 times the sum of their covalent radii plus 0.1 Å, and hollows of different stacking aren't told apart.", "search": "The learned potential PET-MAD began 32 scans, and refined the lowest, which it also tried at 24 other places. Another learned potential climbed from 32 copies of the lowest tops. DFT tried 2 of the lowest paths, and a lower one may exist. Moves between sites and conformers are taken to be faster than the step. One calculator jumped between all these structures, which is the likely cause of any warning on its trajectory's energy.", "known_errors": ["Against 15 barriers of small molecules on Ru, Rh, Ir and NiAl, derived from measurements (three are those of functionals that match molecular beams, one of them RPBE), the mean absolute error was 0.41 eV (46% of the mean size) in rev-vdW-DF2, 0.50 (55%) in r²SCAN+rVV10, 0.35 (39%) in optB88-vdW and 0.16 (18%) in RPBE. On average rev-vdW-DF2 put the 7 from the gas 0.56 eV (77%) too low, the 5 splittings on the surface 0.29 eV (31%) too low and the 3 recombinations 0.28 eV (22%) too high. In rev-vdW-DF2, 29 differences between them of over 0.2 eV (0.87 on average) were 58% off, and 86% had the right sign. So rev-vdW-DF2 missed our pass mark (0.2 eV and 25%, with differences under 50% off and 85% right in sign). RPBE met it. Trends between faces are barely tested. No measured case had a halogen, a precursor or a large ligand, or was on Mo or a silicide.", "In all 26 whole reactions that were checked against tabulated enthalpies (of metal halides, carbonyls and RuO₄), all four methods put the way from the gaseous precursor to the film too far uphill, by a mean 1.6 to 1.9 eV a molecule (47% to 57% of the mean size). Their spread doesn't show this error, and how it's shared among the steps is unknown.", "A random 162 steps were searched again on PET-MAD alone, about three times as hard and from another seed. In rev-vdW-DF2 its top was over 0.1 eV lower (about 14% of a typical barrier) in 24, and that much higher in 11. Only 10 of the lower ones were converged saddles that lead to the products, and those were at most 0.5 eV lower.", "As a test of the program alone, VASP made r²SCAN+rVV10 single points on the same structures for 1099 steps of smaller fragments without spin. Its barriers differed from our DFT code's by a mean 0.004 eV (0.6% of their mean size), and by at most 0.03."], "outcome": "The top is a saddle that was converged on DFT's forces, with a negative curvature along its mode. DFT relaxations from its two sides gave the structures before and after it. Those could stop at 0.05 eV/Å, so either may be a shelf and no true minimum.", "top_above_the_reactants_eV": {"rev-vdW-DF2": 0.69, "r²SCAN+rVV10": 0.77, "optB88-vdW": 0.7, "RPBE": 0.49, "range": "0.28 eV, 42% of their mean size (0.08 eV without RPBE)"}, "top_above_the_free_molecule_eV": {"rev-vdW-DF2": -2.27, "r²SCAN+rVV10": -2.59, "optB88-vdW": -2.17, "RPBE": 0.64, "range": "3.23 eV, 168% of their mean size (0.42 eV without RPBE)", "signs": "differ, but only by RPBE's"}, "reaction_energy_eV": {"rev-vdW-DF2": 0.56, "r²SCAN+rVV10": 0.64, "optB88-vdW": 0.65, "RPBE": 0.45, "range": "0.20 eV, 35% of their mean size (0.09 eV without RPBE)", "signs": "agree"}, "rates": {"about": "By transition-state theory, at kT/h over the highest in free energy of the top and the two sides, with no tunnelling, diffusion or count of equivalent paths. Where two fragments meet, a constant is per site, and is to be multiplied by both coverages. The adsorbate's atoms vibrate harmonically on a rigid slab, with imaginary modes and those under 50 cm⁻¹ raised to that, which understates the entropy of what is loosely bound.", "°C": [200, 300, 400], "forward": {"rev-vdW-DF2_zero_point_change_to_the_top_eV": -0.08, "rev-vdW-DF2_prefactor_over_the_top_at_300_°C_per_s": "1.0e+14", "log10_rate_constant_per_s": {"rev-vdW-DF2": [7.4, 8.6, 9.5], "r²SCAN+rVV10": [6.5, 7.9, 8.9], "optB88-vdW": [7.3, 8.5, 9.3], "RPBE": [9.4, 10.2, 10.7], "range": [2.9, 2.3, 1.8], "range_without_RPBE": [0.9, 0.7, 0.6]}}, "backward": {"rev-vdW-DF2_zero_point_change_to_the_top_eV": 0.04, "rev-vdW-DF2_prefactor_over_the_top_at_300_°C_per_s": "9.4e+13", "log10_rate_constant_per_s": {"rev-vdW-DF2": [12.1, 12.5, 12.7], "r²SCAN+rVV10": [12.0, 12.4, 12.7], "optB88-vdW": [12.9, 13.1, 13.1], "RPBE": [13.0, 13.1, 13.1], "range": [1.0, 0.7, 0.4], "range_without_RPBE": [0.9, 0.7, 0.4]}}, "from_the_gas": {"about": "Of an ideal gas that is trapped at every collision, and then either leaves or takes this step, on 15 sites a nm².", "collisions_per_site_and_s_at_10_Pa": [5500.0, 5000.0, 4600.0], "log10_chance_per_collision": {"rev-vdW-DF2": [0.0, 0.0, 0.0], "r²SCAN+rVV10": [0.0, 0.0, 0.0], "optB88-vdW": [0.0, 0.0, 0.0], "RPBE": [-15.1, -14.0, -13.2], "range": [15.1, 14.0, 13.2], "range_without_RPBE": [0.0, 0.0, 0.0]}}}, "in_rev-vdW-DF2": {"apart": {"Al(N(CH3)2)2(acac)*": "Al to 1 Al and 2 Ru; C to 1 Ru (×3); O to 1 Al and 1 Ru; N to 1 Ru (×2)", "Al(N(CH3)2)2*": "Al to 1 Al and 2 Ru; N to 1 Ru", "acac*": "C to 1 Ru (×3); O to 1 Al; O to 1 Al and 1 Ru"}, "along_the_path": {"before": {"eV_against_the_top_on_the_structures_mesh": -0.22, "parting_Al1–O7_Å": 1.9, "bonded": "Al to 1 Al and 2 Ru; C to 1 Ru (×3); O to 1 Al; O to 1 Al and 1 Ru; N to 1 Ru"}, "top": {"eV_against_the_top_on_the_structures_mesh": 0.0, "parting_Al1–O7_Å": 2.53, "bonded": "Al to 1 Al and 2 Ru; C to 1 Ru (×3); O to 1 Al; O to 1 Al and 1 Ru; N to 1 Ru"}, "after": {"eV_against_the_top_on_the_structures_mesh": -0.03, "parting_Al1–O7_Å": 2.98, "bonded": "Al to 2 Al and 2 Ru; C to 1 Ru (×3); O to 1 Al and 1 Ru (×2); N to 1 Ru"}}, "at_the_top": {"bonds_to_the_slab_Å": {"Al1–Ru(s)": [2.51, 2.74], "Al1–Al(s)": [2.77], "C6–Ru(s)": [2.13], "O7–Al(s)": [1.97], "C8–Ru(s)": [2.23], "C10–Ru(s)": [2.16], "O15–Al(s)": [1.9], "O15–Ru(s)": [2.2], "N29–Ru(s)": [2.26]}, "own_bonds_Å": {"C2–C6": 1.5, "C6–O7": 1.39, "C6–C8": 1.44, "C8–C10": 1.48, "C10–C11": 1.51, "C10–O15": 1.37, "Al1–N20": 1.81, "C16–N20": 1.45, "N20–C21": 1.45, "Al1–N29": 1.93, "C25–N29": 1.47, "N29–C30": 1.48}, "bader_charge_e": -0.92, "bader_charges_e": {"Al1": 2.11, "C2": 0.03, "C6": 0.43, "O7": -1.29, "C8": -0.13, "C10": 0.45, "C11": 0.03, "O15": -1.24, "C16": 0.34, "N20": -1.4, "C21": 0.36, "C25": 0.31, "N29": -1.26, "C30": 0.29}, "work_function_eV": {"clean": 4.91, "with_it": 4.19}, "d_band_centre_of_the_bonded_atoms_when_clean_eV": -0.83, "largest_move_of_a_slab_atom_Å": 0.25, "wavenumbers_cm-1": "105i 48 56 66 93 100 103 115 132 145 164 180 191 198 209 220 224 231 235 261 268 283 289 293 300 304 339 362 372 383 391 451 461 503 532 553 618 624 796 818 879 904 924 970 980 983 1000 1009 1049 1064 1077 1093 1104 1117 1119 1156 1165 1195 1213 1243 1248 1338 1347 1358 1380 1390 1398 1406 1407 1413 1415 1417 1417 1421 1424 1426 1439 1444 1446 1465 2621 2838 2842 2843 2855 2866 2879 2901 2902 2912 2931 2952 2970 2994 3017 3021 3029 3034 3080", "structure_Å": "Al1 0.00 0.00 2.15; C2 -2.34 3.16 2.73; H3 -2.98 2.47 2.11; H4 -2.93 4.05 2.99; H5 -2.10 2.58 3.64; C6 -1.07 3.53 2.02; O7 -0.28 2.46 1.63; C8 -0.47 4.83 2.08; H9 -1.10 5.58 2.58; C10 0.95 5.23 2.04; C11 1.46 6.08 3.18; H12 1.49 5.47 4.11; H13 0.80 6.94 3.35; H14 2.47 6.45 2.97; O15 1.89 4.35 1.55; C16 -2.21 -0.72 3.84; H17 -2.94 0.01 4.24; H18 -2.20 -1.58 4.54; H19 -2.57 -1.08 2.87; N20 -0.88 -0.13 3.72; C21 -0.37 0.30 5.00; H22 -1.04 1.05 5.47; H23 0.62 0.77 4.90; H24 -0.28 -0.54 5.71; C25 2.42 1.58 3.04; H26 1.79 2.46 2.86; H27 3.44 1.80 2.67; H28 2.49 1.42 4.14; N29 1.87 0.39 2.37; C30 2.58 -0.78 2.92; H31 2.47 -0.81 4.02; H32 2.18 -1.72 2.52; H33 3.66 -0.75 2.68; Al(s) -0.85 1.52 -0.01; Ru(s) 1.74 0.63 0.13; Ru(s) -0.86 -1.02 0.02; Ru(s) -0.98 4.22 0.00; Ru(s) 1.50 5.92 0.07; Al(s) 1.66 3.21 0.05"}}, "notes": ["Whatever has over nine atoms other than H is in a wider cell than the rest. Each energy is taken against its own cell's clean slab.", "In RPBE the reactant lies above the free molecule at this structure, so that method's rates here mean little.", "No barrier was sought between the gas and its adsorbed state."], "run_times": ["a search for a fragment's poses with the learned potential PET-MAD (145 atoms): 1,764 s on 16 vCPUs (Intel Xeon).", "a search for a step's saddles with the learned potential PET-MAD (145 atoms): 2,372 s on 16 vCPUs (AMD EPYC).", "rev-vdW-DF2 search for a saddle and its ends in our DFT code, with the learned potential PET-MAD choosing the steps (145 atoms): 929 s on 16 vCPUs (AMD EPYC).", "rev-vdW-DF2 relaxation of a slab in our DFT code (112 atoms): 59 s on 16 vCPUs (Intel Xeon).", "rev-vdW-DF2 single point on a slab in our DFT code, with a search for lower electronic states, 3 runs (112 to 145 atoms): 43 to 1,129 s each on 16 vCPUs (AMD EPYC, Intel Xeon).", "r²SCAN+rVV10 single point on a slab in our DFT code, with a search for lower electronic states, 2 runs (112 to 145 atoms): 177 to 258 s each on 16 vCPUs (AMD EPYC).", "optB88-vdW single point on a slab in our DFT code, with a search for lower electronic states, 2 runs (112 to 145 atoms): 84 to 302 s each on 16 vCPUs (AMD EPYC, Intel Xeon).", "RPBE single point on a slab in our DFT code, with a search for lower electronic states, 2 runs (112 to 145 atoms): 69 to 376 s each on 16 vCPUs (AMD EPYC, Intel Xeon).", "searches for saddles and their ends with a learned potential, and not DFT (145 atoms): 33 s on one shared H100.", "rev-vdW-DF2 force constants of an adsorbate by finite differences in our DFT code, 6 runs (145 atoms): 810 to 3,927 s each on 16 vCPUs (AMD EPYC, Intel Xeon)."]}